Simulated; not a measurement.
{"formula": "Ti3NbSb", "space_group": "P-1", "property": "magnetic moments under pressure", "method": {"name": "r²SCAN, from cells of slightly less and more volume with the shape and atoms relaxed, at 0 K", "program": "dft", "known_error": "In our tests of r²SCAN on three strongly magnetic metals, the net moment's fall with pressure was within 12% of the measured one in two of them, but three times too small in YFe₂, and in 29 crystals whose d ln m/d ln V was 1 or more, another meta-GGA found no magnetic order in half, and typically differed by a factor of two in the rest."}, "notes": ["The values leave out spin–orbit coupling."], "caution": "The crystal's structure or ground state is in some doubt; see the notes after the results.", "values": {"log_moment_slope_with_log_volume": 9.08, "hydrostatic_bulk_modulus_GPa": 123}, "structure": {"cell": {"a": 4.939, "b": 5.698, "c": 6.939, "alpha": 79.4, "beta": 70.35, "gamma": 81.89}, "sites": [["Ti", "2i", 0.1391, 0.2908, 0.6145], ["Ti", "2i", 0.3805, 0.0987, 0.2032], ["Ti", "2i", 0.444, 0.6062, 0.1874], ["Nb", "1a", 0, 0, 0], ["Nb", "1c", 0, 0.5, 0], ["Sb", "2i", 0.2434, 0.7754, 0.6014]], "relaxed_in": "r²SCAN", "starting_structure": "a calculated one from the Alexandria database"}, "ground_state": {"method": "r²SCAN", "program": "dft", "energy_above_hull_meV_per_atom": 62, "magnetic_order": "antiferromagnetic", "kind_of_order_is_decided_in_this_method": false}, "notes_on_the_results": {"notes": ["With 2% less and more volume (steps of 0.02 in ln V), and the shape and atoms relaxed, in the same magnetic order, the pressure changes by +2.56 and −2.37 GPa, which is a bulk modulus of 123 GPa. Each 1% of volume changes a by 0.41%, b by 0.30% and c by 0.26%, and the angles too.", "The integral of the spin density's size, which is 0.22 μB per atom, changes by −19.39% when squeezed and by +16.94% when stretched, so d ln m/d ln V is 9.08.", "The remaining notes are on the crystal's structure and ground state.", "The magnetic order is undecided, since the lowest states are too close to rank with confidence. Only some starts reach its moments, and DFT often gives such a metal moments that the real one lacks, so this one's may not be real."]}, "run_times": {"this_property": ["r²SCAN relaxation in a fixed cell, 11 runs (20 atoms, 280 k-points, spin-polarised): from 2.4 min (3 steps) to 10 min (4 steps) on 16 vCPUs, summing to 77 min."]}}